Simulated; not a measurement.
{"material": "amorphous SiO₂/largely crystalline HfO₂ with an oxide layer of 50% Al and 50% Dy", "family": "dipole layers between amorphous silica and largely crystalline hafnia", "design": {"dopant": "Al", "codopant": "Dy", "share": 50}, "added_cations_1e14_per_cm2": {"Al": 3.63, "Dy": 3.63}, "method": "Learned potentials made this structure. NEP89 quenched the two films, and PET-MAD relaxed them, and then, with every mass set to 25 u, melted the middle of the stack at 5000 K, held it at 3200 K for 4.5 ps, cooled it to 1400 K in 9 ps and then to 100 K, and relaxed it. r²SCAN in our DFT code at 500 eV (PAW, Γ point, dipole correction) then relaxed it for up to 12 steps, towards 0.12 eV/Å. Atoms tagged 0 stayed where the potentials put them, and those tagged 2 moved as one body. The undoped stacks' and crystalline oxides' values were calculated beforehand in our DFT code, with the same PAW files. A threshold shift is the vacuum step of a blank, which is the same stack with a layer of HfO₂, less this stack's. The learned potential is poor for open 4f shells, so it melted Y in place of Dy, and only the DFT relaxation tells the two apart. There Dy is trivalent, with its 4f electrons held in the core, so their levels are left out of the gap.", "check_against_measurements": "This method missed its check: for six elements, differences between mean shifts were 0.32 V off, where 0.25 was allowed and predicting no change gives 0.44. That supports a large change's direction, and not its size. The other quantities are unchecked. Measured with Al alone, in other stacks: +40 mV for each 10¹⁴/cm² (Suarez-Segovia et al., IEEE Electron Device Letters), and +0.12 V for 0.56 nm of its oxide (Zheng et al., IEEE Transactions on Electron Devices, 2022). Measured with Dy alone, in other stacks: about −0.25 V from a 1 nm cap, of which an unknown share reached the interface (Van Elshocht et al., Journal of Vacuum Science and Technology B 27, 209, 2009).", "limits": "There is no silicon channel, gate metal or fixed charge, and the layer was put at the interface by hand. The potentials have no explicit long-range electrostatics. PET-MAD's energies favour large dipoles more than r²SCAN's do, so it probably exaggerates differences between layers. The slab's free faces can set its gap. The melt's height is fixed by an assumed volume for each oxide, which the added thickness mostly repeats.", "note": "This is one small glass. Its step scatters from glass to glass by 0.6 to 1.2 V, depending on the layer, so only the mean of many is a prediction. A state's shares are as our DFT code divides it among the atoms, and another division would give other shares.", "caution": "Some of these results are doubtful; see the notes after them.", "zero_of_the_shifts": "The blank only adds HfO₂ to HfO₂, which should shift nothing, yet its vacuum step lies 0.26 ± 0.05 V from that of the stack with no layer, for an unknown cause. So the zero of these shifts is unsure by about that much, and those from the blank were mostly more negative than the measured ones. This layer's mean shift is negative from the blank and positive from the stack with no layer, so the calculation doesn't show which way it moves a threshold.", "threshold_shift_of_all_cells_V": {"mean": -0.203, "standard_error": 0.077, "cells": 127, "mean_from_the_stack_with_no_layer": 0.067}, "r2SCAN": {"vacuum_step_hafnia_less_silica_eV": -1.972, "slab_gap_eV": 3.782, "highest_filled_state_shares": {"Si": 0.0, "O": 0.95, "Hf": 0.04, "Al": 0.01, "Dy": 0.0}, "lowest_empty_state_shares": {"Si": 0.0, "O": 0.4, "Hf": 0.59, "Al": 0.0, "Dy": 0.0}, "threshold_shift_V": 0.055, "largest_force_left_eV_per_angstrom": 0.356, "dopants": {"Al": {"effective_coordination_number": 4.22, "oxygen_bond_angstrom": 1.807, "share_of_its_oxygens_on_Si": 0.44, "share_of_its_oxygens_on_Hf": 0.69}, "Dy": {"effective_coordination_number": 6.27, "oxygen_bond_angstrom": 2.285, "share_of_its_oxygens_on_Si": 0.25, "share_of_its_oxygens_on_Hf": 0.8}}, "Si_O_Si_bridges": 42, "oxygens_on_one_Si": 12, "O_O_bonds": 0}, "structure_from_the_learned_potentials": {"cell_angstrom": [10.5, 10.5, 29.0], "elements": "Si Si O O Si O Si O O O O O Si O O O Si O O O O Si O O Si O O O O O Si O O O O O O Si O O Si O O O Si O O O O O O Si O Si O O O Si O Si Si O Si Si Si Si Si O Si O Si O O O O Hf O Hf O O Hf O O Hf Hf Hf O Hf Hf O Hf O O O O O O O O Hf Hf O O O Hf Hf O Hf O O O O O Hf O O Hf Hf O O O Hf O O O O O Hf O O O Hf Hf O O O O Hf Hf Hf O O O O O O O O O Al Al Dy Al O O O Dy O O Dy O Al O Dy", "tags": "11101100101010010100111100111001100011101110011100100000011110100000011022212222111112112111122221212221221222112112221111211121112221221121212111111111111111111111", "positions_angstrom": [[0.862, 7.904, 10.646], [9.541, 3.646, 11.776], [9.86, 7.546, 10.064], [8.092, 8.083, 7.925], [0.126, 2.421, 9.225], [4.106, 3.888, 16.463], [3.524, 4.917, 7.95], [3.116, 3.634, 7.006], [2.257, 8.356, 9.869], [4.098, 6.416, 5.459], [3.921, 2.359, 14.232], [0.769, 2.7, 6.03], [0.88, 7.953, 14.835], [2.774, 8.664, 6.429], [2.64, 6.227, 7.592], [6.873, 0.872, 10.192], [5.498, 5.743, 6.091], [0.026, 3.407, 10.502], [1.29, 6.825, 5.503], [4.812, 10.078, 6.023], [5.73, 7.471, 13.359], [4.782, 3.798, 10.246], [10.302, 4.753, 12.7], [2.394, 0.335, 10.651], [6.309, 0.128, 6.217], [5.06, 5.32, 7.597], [8.208, 7.775, 13.902], [2.428, 4.864, 13.266], [3.482, 4.471, 9.493], [6.863, 2.955, 7.66], [2.055, 2.389, 6.986], [5.257, 2.497, 9.375], [0.457, 9.252, 11.452], [10.346, 6.828, 7.844], [1.585, 2.335, 8.544], [8.13, 5.674, 8.938], [0.399, 9.481, 14.464], [6.025, 10.42, 11.274], [5.352, 0.698, 12.597], [6.619, 6.899, 6.035], [0.834, 0.305, 11.129], [10.393, 0.948, 9.923], [7.471, 6.752, 11.423], [3.594, 10.123, 8.458], [2.75, 7.057, 6.198], [8.171, 4.231, 11.169], [5.906, 4.978, 10.204], [4.737, 9.596, 10.649], [6.418, 1.572, 5.458], [9.166, 7.465, 5.603], [7.047, 9.313, 11.926], [3.431, 10.082, 6.851], [10.021, 4.987, 6.092], [7.791, 7.989, 6.318], [2.642, 0.963, 6.488], [6.151, 4.342, 5.484], [6.517, 0.387, 7.802], [1.15, 5.673, 12.778], [1.354, 6.594, 11.466], [3.26, 9.672, 9.95], [4.416, 0.793, 13.908], [9.66, 3.036, 8.013], [7.405, 5.443, 10.442], [9.029, 7.041, 8.764], [10.364, 6.546, 6.233], [6.956, 3.012, 6.027], [6.589, 1.735, 8.687], [8.534, 3.008, 5.631], [9.867, 3.431, 6.438], [9.162, 2.506, 12.829], [7.125, 7.828, 12.633], [7.341, 9.453, 5.764], [6.03, 7.482, 23.536], [8.422, 9.231, 21.529], [3.222, 0.481, 23.484], [3.431, 9.302, 16.13], [5.701, 2.232, 21.725], [9.839, 0.478, 22.014], [6.029, 0.482, 23.536], [3.173, 9.233, 21.527], [3.256, 9.148, 19.414], [8.614, 0.921, 15.401], [4.099, 1.618, 17.628], [0.501, 0.685, 18.11], [0.087, 4.094, 17.897], [7.174, 9.231, 23.114], [10.321, 4.162, 15.905], [3.277, 2.044, 19.404], [4.588, 7.482, 22.01], [1.566, 5.439, 18.231], [3.061, 5.905, 19.532], [1.008, 1.97, 15.004], [6.764, 5.989, 16.082], [5.701, 5.731, 21.724], [3.172, 2.233, 21.527], [0.78, 0.478, 23.54], [3.172, 5.735, 21.527], [2.07, 0.342, 16.59], [8.47, 3.983, 23.488], [8.086, 5.858, 19.446], [1.925, 5.729, 23.114], [6.029, 3.983, 23.538], [0.45, 9.23, 21.726], [9.443, 7.574, 19.847], [7.175, 5.731, 23.115], [1.925, 2.229, 23.114], [5.06, 0.226, 15.32], [7.174, 2.231, 23.115], [0.78, 3.98, 23.542], [3.22, 3.982, 23.483], [1.696, 2.658, 17.981], [4.403, 7.383, 19.78], [8.422, 2.233, 21.53], [8.404, 9.41, 19.262], [9.61, 2.218, 17.907], [3.222, 7.482, 23.486], [9.838, 7.479, 22.015], [4.589, 3.983, 22.01], [4.399, 0.465, 19.969], [7.241, 0.598, 19.207], [7.31, 9.223, 17.142], [2.84, 2.374, 16.223], [0.45, 5.73, 21.728], [7.847, 3.838, 14.983], [2.336, 8.567, 17.69], [1.873, 7.514, 19.899], [0.449, 2.23, 21.729], [9.455, 2.545, 14.774], [3.885, 3.992, 19.805], [9.656, 4.013, 19.802], [0.782, 7.479, 23.539], [1.926, 9.228, 23.113], [9.838, 3.979, 22.015], [9.243, 5.723, 17.763], [8.471, 7.482, 23.489], [8.471, 0.48, 23.487], [7.057, 4.19, 19.522], [8.076, 2.492, 19.306], [4.589, 0.483, 22.011], [6.111, 4.073, 16.072], [5.7, 9.232, 21.724], [9.73, 0.401, 19.866], [8.422, 5.734, 21.529], [9.868, 9.519, 17.76], [4.92, 7.686, 16.11], [1.932, 0.39, 19.428], [4.748, 9.363, 17.896], [3.022, 10.422, 14.011], [6.962, 7.425, 18.879], [1.324, 0.482, 14.052], [5.984, 8.068, 17.522], [0.471, 7.448, 18.211], [5.489, 6.603, 14.825], [10.287, 7.576, 16.013], [4.436, 3.49, 11.764], [0.79, 1.051, 12.522], [8.795, 9.347, 15.489], [5.122, 4.932, 14.318], [0.511, 6.71, 13.877], [8.946, 5.807, 15.291], [2.438, 7.91, 15.112], [3.96, 4.01, 13.326], [6.849, 2.724, 17.402], [6.076, 0.681, 17.313]]}, "structure_after_r2SCAN": {"cell_angstrom": [10.5, 10.5, 29.0], "elements": "Si Si O O Si O Si O O O O O Si O O O Si O O O O Si O O Si O O O O O Si O O O O O O Si O O Si O O O Si O O O O O O Si O Si O O O Si O Si Si O Si Si Si Si Si O Si O Si O O O O Hf O Hf O O Hf O O Hf Hf Hf O Hf Hf O Hf O O O O O O O O Hf Hf O O O Hf Hf O Hf O O O O O Hf O O Hf Hf O O O Hf O O O O O Hf O O O Hf Hf O O O O Hf Hf Hf O O O O O O O O O Al Al Dy Al O O O Dy O O Dy O Al O Dy", "tags": "11101100101010010100111100111001100011101110011100100000011110100000011022212222111112112111122221212221221222112112221111211121112221221121212111111111111111111111", "positions_angstrom": [[0.874, 7.95, 10.597], [9.508, 3.695, 11.754], [9.848, 7.634, 10.04], [8.092, 8.083, 7.925], [0.121, 2.415, 9.216], [3.946, 4.382, 16.183], [3.524, 4.917, 7.95], [3.116, 3.634, 7.006], [2.294, 8.396, 9.868], [4.098, 6.416, 5.459], [3.994, 2.575, 14.089], [0.769, 2.7, 6.03], [0.809, 8.212, 14.517], [2.774, 8.664, 6.429], [2.64, 6.227, 7.592], [6.993, 0.978, 10.137], [5.498, 5.743, 6.091], [-0.042, 3.417, 10.475], [1.29, 6.825, 5.503], [4.812, 10.078, 6.023], [5.64, 7.777, 13.252], [4.764, 3.777, 10.176], [10.302, 4.792, 12.667], [2.435, 0.375, 10.652], [6.309, 0.128, 6.217], [5.06, 5.32, 7.597], [8.146, 7.891, 13.72], [2.399, 5.006, 13.239], [3.457, 4.472, 9.48], [6.863, 2.955, 7.66], [2.055, 2.389, 6.986], [5.208, 2.446, 9.346], [0.524, 9.28, 11.469], [10.346, 6.828, 7.844], [1.585, 2.335, 8.544], [8.13, 5.674, 8.938], [0.298, 9.75, 14.264], [6.074, 10.546, 11.16], [5.41, 0.956, 12.364], [6.619, 6.899, 6.035], [0.874, 0.351, 11.129], [10.417, 0.933, 9.898], [7.306, 6.869, 11.296], [3.594, 10.123, 8.458], [2.75, 7.057, 6.198], [8.15, 4.378, 11.242], [5.904, 4.93, 10.13], [4.801, 9.667, 10.596], [6.418, 1.572, 5.458], [9.166, 7.465, 5.603], [7.101, 9.469, 11.827], [3.431, 10.082, 6.851], [10.021, 4.987, 6.092], [7.791, 7.989, 6.318], [2.642, 0.963, 6.488], [6.151, 4.342, 5.484], [6.517, 0.387, 7.802], [1.11, 5.761, 12.669], [1.349, 6.556, 11.29], [3.292, 9.711, 9.954], [4.426, 1.007, 13.628], [9.66, 3.036, 8.013], [7.356, 5.49, 10.407], [9.029, 7.041, 8.764], [10.364, 6.546, 6.233], [6.956, 3.012, 6.027], [6.589, 1.735, 8.687], [8.534, 3.008, 5.631], [9.867, 3.431, 6.438], [9.081, 2.556, 12.793], [7.046, 7.977, 12.486], [7.341, 9.453, 5.764], [6.091, 7.881, 23.061], [8.483, 9.63, 21.054], [3.283, 0.88, 23.008], [3.444, 9.573, 15.69], [5.762, 2.631, 21.25], [9.9, 0.877, 21.539], [6.09, 0.881, 23.061], [3.234, 9.632, 21.051], [3.205, 9.592, 18.943], [8.281, 1.144, 15.333], [4.103, 1.994, 17.114], [0.438, 1.043, 17.708], [0.104, 4.466, 17.526], [7.235, 9.63, 22.638], [10.286, 4.498, 15.585], [3.339, 2.432, 18.918], [4.649, 7.881, 21.534], [1.591, 5.804, 17.832], [3.152, 6.266, 19.012], [0.824, 2.31, 14.827], [6.687, 6.232, 15.93], [5.762, 6.13, 21.249], [3.233, 2.632, 21.052], [0.841, 0.877, 23.064], [3.233, 6.134, 21.052], [2.085, 0.673, 15.959], [8.531, 4.382, 23.013], [8.107, 6.218, 19.037], [1.987, 6.128, 22.639], [6.09, 4.382, 23.063], [0.511, 9.629, 21.251], [9.53, 7.942, 19.425], [7.236, 6.13, 22.639], [1.986, 2.628, 22.639], [5.118, 0.318, 14.943], [7.236, 2.63, 22.639], [0.841, 4.379, 23.067], [3.282, 4.38, 23.007], [1.665, 2.998, 17.633], [4.527, 7.754, 19.029], [8.483, 2.632, 21.055], [8.354, 9.7, 18.812], [9.565, 2.596, 17.406], [3.283, 7.881, 23.01], [9.899, 7.878, 21.539], [4.65, 4.382, 21.535], [4.438, 0.873, 19.508], [7.28, 0.92, 18.786], [7.202, 9.398, 16.889], [2.779, 2.817, 15.846], [0.511, 6.128, 21.252], [7.755, 4.113, 14.779], [2.214, 9.066, 17.269], [2.008, 7.875, 19.47], [0.51, 2.629, 21.254], [9.281, 2.754, 14.732], [3.967, 4.379, 19.352], [9.665, 4.362, 19.379], [0.843, 7.878, 23.064], [1.988, 9.627, 22.638], [9.899, 4.378, 21.54], [9.254, 6.082, 17.384], [8.532, 7.881, 23.014], [8.532, 0.879, 23.012], [7.07, 4.575, 19.13], [8.056, 2.832, 18.865], [4.65, 0.882, 21.536], [6.015, 4.361, 15.84], [5.761, 9.631, 21.248], [9.784, 0.821, 19.398], [8.483, 6.132, 21.054], [9.813, 9.871, 17.323], [4.782, 7.868, 16.016], [1.965, 0.789, 18.95], [4.677, 9.827, 17.492], [3.038, 10.65, 13.66], [7.025, 7.878, 18.75], [1.33, 0.743, 14.054], [5.756, 8.356, 17.503], [0.5, 7.798, 17.818], [5.407, 6.875, 14.698], [10.242, 7.823, 15.708], [4.393, 3.534, 11.694], [0.811, 1.202, 12.454], [8.688, 9.567, 15.22], [5.136, 5.215, 14.065], [0.431, 6.931, 13.598], [8.879, 6.077, 15.014], [2.38, 8.17, 14.744], [3.967, 4.238, 13.17], [6.778, 3.031, 17.144], [6.156, 0.954, 16.823]]}, "notes_on_the_results": {"known_limit": "Where our DFT code holds a lanthanide's 4f shell in the core, it uses pslibrary's PAW files with an added f projector. That projector was set by agreement with VASP, so a repeat in VASP isn't wholly independent. "}, "run_times": ["melt and quench of 2 cells with the learned potential PET-MAD, 64 runs (164 atoms): 2,225 to 6,183 s each on 4 vCPUs (AMD EPYC, Intel Xeon).", "r²SCAN relaxation in our DFT code, 128 runs (164 atoms): 113 to 864 s each on 16 vCPUs (AMD EPYC, Intel Xeon).", "HSE06 single point in our DFT code, 4 runs (164 atoms): 510 to 821 s each on 16 vCPUs (AMD EPYC, Intel Xeon)."]}